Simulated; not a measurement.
{"series": "A molecule parts over two of the surface's atoms (the proton's relay: none; the surface: bare tetragonal W₂N(001), of the β-Mo₂N type; the atoms to which its halves are drawn: W and N)", "what_changes": "the etchant", "about": "These values are gathered from the members' own records, and the series may have further members that aren't given here. A pair of members is compared in the methods that have both. The methods disagree on it if two put it in opposite orders, each by more than any stated margin, and it's otherwise too close to tell if one is within that margin. Signs are counted likewise. A percentage is null where the mean size is within the margin. Agreement between methods doesn't show that they're right.", "quantities": [{"quantity": "the largest rise on the whole way from the reactants to the products, any desorption included, in eV", "methods_and_checks": ["Plane-wave PAW DFT on slabs in the DFT code, with no zero-point terms. A learned potential proposed the structures, r²SCAN+rVV10 converged them, and any other method is a single point on those. This sort of step hasn't been checked against measurements. Where 17 saddles from the same search were set against experiments, mostly for small molecules on silicon and metals, r²SCAN+rVV10's energy from the gas was off by 0.38 eV on average (70% of their mean size), and too low in 16. In a related check of 14 measured bonds of H, O, Cl and I atoms to metals, r²SCAN+rVV10 overbound by a mean 12% (28% in the four with a halogen), where RPBE erred by 5%. RPBE has no dispersion term, so can put a state that dispersion binds, as it does a large adsorbed molecule, far too high. The methods' agreement is therefore also counted without it."], "members": [{"member": "HBr", "note": "No saddle was found. Its own record lists a doubt.", "r²SCAN+rVV10": 0.0}, {"member": "HCl", "note": "No saddle was found. Its own record lists a doubt.", "r²SCAN+rVV10": 0.0}, {"member": "HF", "note": "Its own record lists a doubt.", "r²SCAN+rVV10": 0.2, "rev-vdW-DF2": 0.22, "RPBE": 0.23}]}, {"quantity": "the reaction energy, in eV", "methods_and_checks": ["Plane-wave PAW DFT on slabs in the DFT code, with no zero-point terms. A learned potential proposed the structures, r²SCAN+rVV10 converged them, and any other method is a single point on those. This sort of step hasn't been checked against measurements. Where 17 saddles from the same search were set against experiments, mostly for small molecules on silicon and metals, r²SCAN+rVV10's energy from the gas was off by 0.38 eV on average (70% of their mean size), and too low in 16. In a related check of 14 measured bonds of H, O, Cl and I atoms to metals, r²SCAN+rVV10 overbound by a mean 12% (28% in the four with a halogen), where RPBE erred by 5%. RPBE has no dispersion term, so can put a state that dispersion binds, as it does a large adsorbed molecule, far too high. The methods' agreement is therefore also counted without it."], "members": [{"member": "HBr", "note": "Its own record lists a doubt. Its path ends as Br (on 2 W) + H (on 1 W).", "r²SCAN+rVV10": -3.16, "rev-vdW-DF2": -2.73, "RPBE": -2.13}, {"member": "HCl", "note": "Its own record lists a doubt. Its path ends as Cl (on 1 W) + H (on 1 W). Off the path, one of the potential's adsorbed complexes fell in DFT to Cl (on 2 W) + H (on 1 W), for a lower reaction energy, of -2.95 eV in r²SCAN+rVV10, which includes any change in the surface's own bonds.", "r²SCAN+rVV10": -2.85, "rev-vdW-DF2": -2.45, "RPBE": -1.98}, {"member": "HF", "note": "Its own record lists a doubt. Its path ends as F (on 1 W) + H (on 1 N).", "r²SCAN+rVV10": -1.84, "rev-vdW-DF2": -1.55, "RPBE": -1.29}], "agreement": {"margin": 0.03, "all methods but RPBE": {"on_each_member's_sign": {"agree": 3, "disagree": 0}, "on_each_pair's_order": {"agree": 3, "disagree": 0}}, "all methods": {"on_each_member's_sign": {"agree": 3, "disagree": 0}, "on_each_pair's_order": {"agree": 3, "disagree": 0}}, "rev-vdW-DF2 against r²SCAN+rVV10": {"on_each_member's_sign": {"agree": 3, "disagree": 0}, "on_each_pair's_order": {"agree": 3, "disagree": 0}, "mean_difference": 0.373, "mean_absolute_difference_as_percent_of_the_mean_size": 14.3, "mean_absolute_difference_in_changes_between_members_as_percent_of_their_mean_size": 10.6}, "RPBE against r²SCAN+rVV10": {"on_each_member's_sign": {"agree": 3, "disagree": 0}, "on_each_pair's_order": {"agree": 3, "disagree": 0}, "mean_difference": 0.817, "mean_absolute_difference_as_percent_of_the_mean_size": 31.2, "mean_absolute_difference_in_changes_between_members_as_percent_of_their_mean_size": 36.4}}}]}